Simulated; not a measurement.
{"formula": "LaCoB3O7", "space_group": "Cmme", "property": "lattice thermal conductivity", "of": {"temperature_K": 600}, "method": {"name": "the phonons' Boltzmann equation with three-phonon, four-phonon and isotope scattering but none by spins, and wave-like tunnelling between branches, on forces from r²SCAN+U", "program": "The DFT code, phono3py 4.13 and FourPhonon 1.3, with our own scripts for the force constants", "known_error": "In our test of r²SCAN near 300 K on 44 crystals that are bonded in three dimensions, it lay typically 13% above single crystals' measured values and 50% above polycrystals', and one in ten was off by a factor of 2. None of those was a metal or a magnet, or held hydrogen."}, "notes": ["The crystal is taken as perfectly ordered, and any mixing of its elements on one kind of site, as in a solid solution, would usually lower the conductivity, and greatly if their masses differ widely.", "The conductivity is a mean over directions, for the perfect lattice as it is at 0 K, whether or not that survives to this temperature.", "The force constants were fitted to the forces in 30 randomly displaced supercells, with Born charges found by perturbation theory with PBEsol+U, on the crystal as relaxed in that, with a U of 3.32 eV on Co.", "The forces are those of the antiferromagnetic state that was calculated, at 0 K. Heat that the spins carry is left out, and so is their scattering of phonons. That scattering would lower the lattice's part, above all where the spins are disordered. In our test at 300 K, MnF₂, MnO and MnTe, and NiO and Fe₂O₃ with a U, came out at 0.7 to 1.4 times their measured conductivities, but Cr₂O₃ at 3.4 times.", "The strongest bonds set the cubic forces' share, which says little of a loosely held atom.", "The carriers' medians are weighted by the heat that each mode carries, and that of the free path needn't be the product of the other two. These medians follow whichever modes still carry the heat, so more scattering can raise them.", "Branches are counted from the lowest at each wavevector.", "The phonons' mesh has 270 wavevectors, and a listed mode's share of the heat is that of all its equivalent wavevectors together. The modes nearest Γ also stand for the longer waves that the mesh misses, so their shares, and those of the lowest frequencies, depend on the mesh.", "Tunnelling between branches is in the conductivity, and is left out of the shares of the heat and of the medians.", "The heat capacity and the diffusivity too are the vibrations' alone.", "Wavevectors q are in the reciprocal axes of the conventional cell. After ≡ comes the shortest equivalent one.", "The remaining notes are on the crystal's structure and ground state.", "In our tests on oxides, the gap in r²SCAN with a U missed measured ones by 0.5 eV on average, and was about as often too wide as too narrow.", "r²SCAN+U can choose the wrong magnetic order, or give one to a crystal that really has none."], "structure": {"cell": {"a": 8.038, "b": 11.854, "c": 4.652}, "sites": [["La", "4e", 0.25, 0.25, 0], ["Co", "4c", 0, 0, 0], ["B", "4b", 0.25, 0, 0.5], ["B", "8m", 0, 0.1352, 0.4601], ["O", "4g", 0, 0.25, 0.3262], ["O", "8m", 0, 0.14, 0.7624], ["O", "16o", 0.1476, 0.0764, 0.321]], "relaxed_in": "r²SCAN+U (U = 2.3 eV on Co)", "starting_structure": "a guess, made by putting other elements into another crystal's structure, and relaxing or resizing it with learned potentials"}, "values": {"conductivity_W_per_m_K": 5.5, "conductivity_by_axis_W_per_m_K": {"a": 5.6, "b": 6.5, "c": 4.4}, "isotopically_pure_conductivity_W_per_m_K": 5.5, "conductivity_in_100_nm_grains_W_per_m_K": 4.6, "conductivity_by_axis_within_one_100_nm_grain_W_per_m_K": {"a": 4.9, "b": 5.6, "c": 3.2}, "frequency_below_which_heat_is_carried_in_100_nm_grains_cm-1": {"50%": 197, "90%": 719}, "percent_of_heat_by_the_lowest_three_branches_in_100_nm_grains": 31, "lattice_thermal_diffusivity_mm2_per_s": 1.5, "isochoric_heat_capacity_MJ_per_m3_K": 3.76, "heat_carriers": {"median_free_path_nm": 4.3, "median_speed_km_per_s": 3.7, "median_lifetime_ps": 2.3, "percent_of_heat_capacity_that_carries_half_the_heat": 2.0}, "frequency_below_which_heat_is_carried_cm-1": {"50%": 110, "90%": 682}, "percent_of_heat_by_frequency_cm-1": {"0 to 100": 47, "100 to 200": 13, "200 to 300": 10, "300 to 400": 6, "400 to 500": 6, "500 to 600": 5, "600 to 700": 6, "700 to 800": 2, "800 to 900": 2, "over 900": 4}, "percent_of_heat_by_branch": {"1": 9, "2": 21, "3": 11, "4": 9, "5": 2, "6": 2, "7 to 72": 47}, "modes_that_carry_the_most_heat": [{"branch": 3, "at": "q = (0, 0, 1/9)", "equivalent_wavevectors": 2, "frequency_cm-1": 66, "speed_km_per_s": 7.8, "lifetime_ps": 18, "percent_of_heat": 5.8}, {"branch": 4, "at": "q = (0, 1/3, 0)", "equivalent_wavevectors": 2, "frequency_cm-1": 82, "speed_km_per_s": 7.8, "lifetime_ps": 10, "percent_of_heat": 4.0}, {"branch": 2, "at": "q = (0, 1/3, 1/9)", "equivalent_wavevectors": 4, "frequency_cm-1": 61, "speed_km_per_s": 4.4, "lifetime_ps": 21, "percent_of_heat": 4.0}, {"branch": 2, "at": "q = (1/5, 0, 1/9)", "equivalent_wavevectors": 4, "frequency_cm-1": 56, "speed_km_per_s": 4.3, "lifetime_ps": 19, "percent_of_heat": 3.2}, {"branch": 3, "at": "q = (1/5, 0, 0)", "equivalent_wavevectors": 2, "frequency_cm-1": 68, "speed_km_per_s": 7.4, "lifetime_ps": 10, "percent_of_heat": 3.1}, {"branch": 2, "at": "q = (1/5, 1/3, 1/9)", "equivalent_wavevectors": 8, "frequency_cm-1": 68, "speed_km_per_s": 3.8, "lifetime_ps": 9.2, "percent_of_heat": 2.3}, {"branch": 4, "at": "q = (0, 1/3, 1/9)", "equivalent_wavevectors": 4, "frequency_cm-1": 96, "speed_km_per_s": 6.2, "lifetime_ps": 4.9, "percent_of_heat": 1.9}, {"branch": 2, "at": "q = (0, 1/3, 0)", "equivalent_wavevectors": 2, "frequency_cm-1": 43, "speed_km_per_s": 4.3, "lifetime_ps": 15, "percent_of_heat": 1.9}], "heat_capacity_weighted_anharmonic_linewidth_percent_of_frequency": 2.5, "cubic_forces_at_classical_thermal_displacements_percent_of_harmonic": 16, "four_phonon_percent_of_heat_carrying_phonons_scattering": 11, "tunnelling_percent_of_conductivity": 18}, "ground_state": {"method": "r²SCAN+U", "program": "dft", "energy_above_hull_meV_per_atom": 0, "magnetic_order": "antiferromagnetic"}, "notes_on_the_results": {"notes": ["The conductivity would be 11% higher without four-phonon scattering, and unchanged in the relaxation-time approximation.", "Our own correction for the longest sound waves, which phono3py's mesh samples poorly, gives 12% of the conductivity.", "The grains' walls are taken to scatter every phonon. The conductivity in grains includes 0.99 W/(m K) of tunnelling, which was calculated again with the walls' scattering added to the modes' widths. The values by axis within one grain include tunnelling.", "Tunnelling isn't calculated again for the mean values without four-phonon scattering and with one isotope of each element, but is held at 0.99 W/(m K).", "By the fitted force constants, the lowest optical mode at Γ is 80 cm⁻¹, with 91% of its kinetic energy on La; and the lowest mode of the waves that double the cell, at the zone-boundary point q = (1, 0, 0) ≡ (0, 1, 0), is 72 cm⁻¹, with 100% of its kinetic energy on La. A mode can be low because its atoms are heavy, so these shares needn't show which atom is held most loosely.", "A separate calculation of its harmonic spectrum, by frozen waves, found no imaginary mode at its own wavevectors."]}, "run_times": {"this_property": ["Drawing of randomly displaced supercells: 3 s on 4 vCPUs (AMD EPYC).", "r²SCAN+U single point, 34 runs (spin-polarised): from 31 s (192 atoms, 1 k-point) to 3.8 min (192 atoms, 2×2×2 k-mesh) on 16 vCPUs, summing to 58 min.", "PBEsol+U single point, 2 runs (48 atoms, 3×3×3 k-mesh, spin-polarised): 19 to 22 s each on 4 vCPUs (AMD EPYC).", "PBEsol+U single point (48 atoms, 96 k-points, spin-polarised): 17 s on 16 vCPUs (AMD EPYC).", "PBEsol+U search for the lowest filling of the orbitals (48 atoms, 2×2×2 k-mesh, spin-polarised, light settings): 3.0 min on 4 vCPUs (AMD EPYC).", "PBEsol+U relaxation (48 atoms, 3×3×3 k-mesh, spin-polarised, 7 steps): 16 s on 16 vCPUs (AMD EPYC).", "PBEsol+U single point with band energies, 2 runs (48 atoms, 96 k-points, spin-polarised): 21 s (bands at 12 k-points) and 40 s (bands at 56 k-points) on 16 vCPUs (AMD EPYC).", "PBEsol+U DFPT permittivity and Born charges with their ground state (48 atoms, 45 k-points, further k-points of its own for the field's response, spin-polarised): 2.9 min on 16 vCPUs (AMD EPYC).", "phono3py and FourPhonon, phonon Boltzmann transport with three-phonon scattering and randomly sampled four-phonon processes, after a fit of force constants to given forces (24 atoms, 270 three-phonon q-points): 5.2 min on 16 vCPUs (AMD EPYC).", "Together these used 18 vCPU-hours."]}}